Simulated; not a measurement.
{"material": "amorphous Al₂O₃ on monolayer WSe₂", "family": "amorphous insulators on monolayer channels", "design": {"channel": "WSe2", "host": "Al", "guest": null, "share": 0.4, "nitrogen": 0}, "what": "one periodic stack of amorphous Al₂O₃ and monolayer WSe₂, with two interfaces", "formula": "Al58W12H8O91Se24", "method": "A stack is periodic, with one perfect trigonal prismatic sheet of 12 formula units between the two faces of a film of the insulator. The film was melted and quenched alone by the learned potential PET-MAD, with every mass set to 25 u, and four hydrogens on each face, which extra anions balance (two H₂O in an oxide). Restraints kept it within 21 Å, the anions apart, and each hydrogen on an anion near its face. That potential, with D3's dispersion, laid the sheet on the film and set the stack's height. Then r²SCAN+rVV10 relaxed its atoms for up to about eight steps at Γ, and r²SCAN at one other k-point lined up the sheet and the film's middle by the potentials at their atoms. The insulator's edges are medians over 6 cells of the glass alone, which PET-MAD quenched and r²SCAN relaxed. They are from PBE0 with 1/ε∞ of exact exchange, in one snapshot of PET-MAD's zero-point and 300 K vibrations. The sheet is cut from the 2H crystal, as r²SCAN+rVV10 relaxes that. Its edges are the free sheet's in HSE06, each moved as spin–orbit coupling moves r²SCAN's. The code is our DFT code, but for the crystal, the spin–orbit shifts and the glass's ε∞, which are VASP's.", "check_against_measurements": {"summary": "This method failed its check, against 20 barriers for holes by photoemission on MoS₂ and WS₂ of one or more layers. A change of insulator was 1.31 eV off (root mean square), where 0.5 was allowed and predicting no change gives 1.28. The values were 1.0 eV off, and the worst, one each of TiO₂ and ZnO, 2.5 eV. Three changes of channel on silica were 0.95 eV off, against 0.57. Six conduction edges by internal photoemission were from 0.4 eV too low to 1.4 eV too high. These figures are from before hydrogen was tethered to the anions in the melt. The channel's gap, which the barrier for electrons subtracts, is unchecked, as are the density, the permittivity and the bonds.", "properties": {}}, "caveats": ["The barriers rest on the dipoles of the film's faces, which the potential and the assumed amount of hydrogen set, and the standard errors leave that out. The potential feels no long-range field, and nothing keeps a film unpolarised. So a stack's barriers are for the film's middle, between faces whose own can differ by 2 eV. An insulator that is grown on a sheet may meet it quite differently, and its screening of the sheet's gap isn't included.", "A stack has a gap if r²SCAN gives it over 0.3 eV at its one k-point. The others are averaged in, and the mean is unsound if they are the majority.", "By our own rule, a cell is partly crystallised if its cations' strongest Bragg peak is over half a perfect crystal's. Glassy ones have 0.15 to 0.4 of it, and some lie between.", "The hybrid's gaps of these glasses can miss those of real films by about 2 eV either way. Silica's is 9.9 eV against a measured 8.9 (Afanas'ev and Stesmans, 2000).", "The quick quench leaves defects in some films, such as molecules of water, or silicon with under four anions."], "this_stack": {"electron_barrier_ev": 0.88, "hole_barrier_ev": 4.608, "r2scan_gap_at_one_k_point_ev": 2.293}, "mean_of_all_stacks": {"electron_barrier_ev": 1.333, "hole_barrier_ev": 4.154, "percent_with_a_gap": 100.0}, "partly_crystallised": false, "strongest_bragg_peak_of_the_cations": 0.276, "closest_pair_across_without_hydrogen": {"atoms": "Se–O", "angstrom": 3.04}, "hydrogens_on_no_anion": 0, "quench_ps": 14.7, "structure_from_learned_potential": {"lattice_angstrom": [[11.424, 0.0, 0.0], [-5.712, 9.894, 0.0], [0.0, 0.0, 26.807]], "sites_fractional": [["W", 0.179, 0.6793, 0.0587], ["Se", 0.8455, 0.3451, 0.9977], ["Se", 0.8451, 0.3464, 0.1218], ["W", 0.3447, 0.0129, 0.0589], ["Se", 0.011, 0.6786, 0.997], ["Se", 0.0134, 0.6802, 0.1202], ["W", 0.1777, 0.1793, 0.0598], ["Se", 0.8443, 0.8459, 0.9975], ["Se", 0.8449, 0.8454, 0.1217], ["W", 0.3454, 0.513, 0.0597], ["Se", 0.0117, 0.1791, 0.9977], ["Se", 0.0116, 0.1792, 0.1221], ["W", 0.5121, 0.8463, 0.0594], ["Se", 0.1783, 0.5113, 0.9974], ["Se", 0.179, 0.5138, 0.1214], ["W", 0.5122, 0.3464, 0.0595], ["Se", 0.1769, 0.0124, 0.9977], ["Se", 0.1783, 0.0122, 0.1214], ["W", 0.6786, 0.6789, 0.0595], ["Se", 0.3451, 0.3463, 0.998], ["Se", 0.3451, 0.346, 0.1216], ["W", 0.8448, 0.0126, 0.0598], ["Se", 0.5119, 0.6789, 0.9975], ["Se", 0.5119, 0.6797, 0.1214], ["W", 0.6792, 0.1792, 0.0597], ["Se", 0.3459, 0.8463, 0.9968], ["Se", 0.3444, 0.8467, 0.1202], ["W", 0.8448, 0.5118, 0.0592], ["Se", 0.5128, 0.1801, 0.9974], ["Se", 0.5112, 0.1788, 0.1212], ["W", 0.0106, 0.8459, 0.0592], ["Se", 0.6784, 0.5121, 0.9973], ["Se", 0.6788, 0.5125, 0.1215], ["W", 0.0114, 0.3454, 0.0599], ["Se", 0.679, 0.0128, 0.9975], ["Se", 0.6774, 0.012, 0.1219], ["O", 0.9536, 0.3381, 0.6104], ["Al", 0.991, 0.942, 0.3584], ["Al", 0.2122, 0.8434, 0.5382], ["O", 0.299, 0.1844, 0.3914], ["O", 0.8881, 0.0077, 0.3793], ["Al", 0.3651, 0.4748, 0.312], ["O", 0.3512, 0.8692, 0.3496], ["O", 0.8443, 0.3997, 0.5469], ["O", 0.1605, 0.7362, 0.4902], ["O", 0.4178, 0.691, 0.6244], ["O", 0.4892, 0.8839, 0.4993], ["O", 0.9708, 0.6088, 0.6239], ["Al", 0.0186, 0.601, 0.6907], ["Al", 0.7287, 0.9313, 0.4056], ["Al", 0.5182, 0.002, 0.7293], ["Al", 0.9861, 0.6685, 0.3612], ["O", 0.6293, 0.02, 0.4058], ["O", 0.2826, 0.3253, 0.8208], ["Al", 0.3133, 0.9913, 0.7864], ["Al", 0.0596, 0.3588, 0.6678], ["O", 0.6492, 0.1761, 0.7472], ["O", 0.4125, 0.4797, 0.5614], ["Al", 0.0805, 0.0154, 0.5312], ["O", 0.1317, 0.8756, 0.6633], ["O", 0.548, 0.3158, 0.698], ["Al", 0.29, 0.6172, 0.2501], ["O", 0.2899, 0.0473, 0.2925], ["Al", 0.263, 0.4221, 0.7704], ["Al", 0.4861, 0.445, 0.506], ["O", 0.8994, 0.2102, 0.7006], ["O", 0.8894, 0.2502, 0.343], ["O", 0.5565, 0.5562, 0.6503], ["O", 0.3839, 0.4821, 0.3834], ["O", 0.1368, 0.9283, 0.7649], ["O", 0.0877, 0.1018, 0.3264], ["O", 0.7565, 0.335, 0.4086], ["O", 0.3965, 0.8862, 0.7755], ["Al", 0.5283, 0.8163, 0.6736], ["O", 0.2676, 0.5623, 0.7943], ["O", 0.8822, 0.7625, 0.3481], ["Al", 0.7019, 0.6657, 0.3485], ["Al", 0.2196, 0.3465, 0.5623], ["O", 0.3449, 0.0165, 0.5358], ["O", 0.1316, 0.6828, 0.7467], ["O", 0.8677, 0.7936, 0.624], ["Al", 0.032, 0.305, 0.4597], ["Al", 0.5119, 0.6244, 0.598], ["Al", 0.6673, 0.3506, 0.5323], ["O", 0.3847, 0.0046, 0.4383], ["Al", 0.7435, 0.48, 0.4284], ["O", 0.9124, 0.9777, 0.5427], ["Al", 0.8039, 0.7683, 0.6872], ["O", 0.7117, 0.2213, 0.6388], ["Al", 0.2826, 0.6912, 0.361], ["O", 0.686, 0.6538, 0.7359], ["Al", 0.774, 0.2576, 0.7008], ["Al", 0.2622, 0.3109, 0.68], ["O", 0.031, 0.4541, 0.4743], ["O", 0.91, 0.5131, 0.3261], ["O", 0.3937, 0.7651, 0.219], ["O", 0.1494, 0.3403, 0.7211], ["O", 0.6487, 0.3123, 0.3146], ["O", 0.2966, 0.18, 0.8939], ["O", 0.1286, 0.0152, 0.4709], ["Al", 0.4488, 0.9129, 0.4061], ["O", 0.2179, 0.1419, 0.6985], ["O", 0.1121, 0.2784, 0.4097], ["Al", 0.7889, 0.5869, 0.7556], ["O", 0.7277, 0.905, 0.4706], ["O", 0.5204, 0.6288, 0.477], ["Al", 0.3833, 0.1701, 0.6794], ["O", 0.3835, 0.294, 0.6353], ["O", 0.0587, 0.2797, 0.5239], ["Al", 0.0086, 0.7759, 0.6145], ["O", 0.394, 0.3304, 0.3093], ["O", 0.1792, 0.3372, 0.6292], ["O", 0.3305, 0.3531, 0.477], ["O", 0.6572, 0.4641, 0.4857], ["O", 0.4903, 0.2965, 0.5421], ["O", 0.6372, 0.7665, 0.5628], ["Al", 0.2412, 0.0299, 0.4262], ["O", 0.3341, 0.6219, 0.3149], ["O", 0.64, 0.7574, 0.3832], ["O", 0.8796, 0.5783, 0.2299], ["Al", 0.5735, 0.4088, 0.3211], ["O", 0.0826, 0.8734, 0.5609], ["O", 0.5662, 0.4244, 0.863], ["O", 0.4285, 0.1759, 0.8066], ["Al", 0.5598, 0.262, 0.7593], ["O", 0.1839, 0.5126, 0.563], ["O", 0.659, 0.5098, 0.38], ["O", 0.2436, 0.7817, 0.5966], ["Al", 0.7934, 0.8855, 0.5956], ["Al", 0.7183, 0.1848, 0.4391], ["O", 0.1647, 0.3558, 0.3146], ["O", 0.1175, 0.5421, 0.2495], ["Al", 0.4098, 0.2868, 0.85], ["O", 0.8411, 0.0411, 0.6287], ["Al", 0.0116, 0.4113, 0.5434], ["O", 0.8692, 0.4344, 0.6926], ["Al", 0.0026, 0.5876, 0.2692], ["Al", 0.2994, 0.9077, 0.6436], ["O", 0.1995, 0.8452, 0.8353], ["O", 0.9147, 0.6109, 0.4254], ["Al", 0.2421, 0.6263, 0.6122], ["O", 0.8196, 0.4361, 0.8859], ["Al", 0.5775, 0.794, 0.504], ["Al", 0.0203, 0.2122, 0.3493], ["O", 0.6884, 0.4303, 0.6014], ["O", 0.6785, 0.8069, 0.6594], ["O", 0.5808, 0.5679, 0.3029], ["Al", 0.8241, 0.0291, 0.6941], ["Al", 0.0626, 0.7572, 0.7888], ["O", 0.9194, 0.9421, 0.7102], ["O", 0.4035, 0.7373, 0.4104], ["O", 0.3494, 0.4981, 0.2418], ["O", 0.6925, 0.4235, 0.7809], ["O", 0.1323, 0.9147, 0.3775], ["O", 0.1396, 0.5486, 0.6671], ["O", 0.392, 0.4282, 0.7289], ["O", 0.6514, 0.9689, 0.7116], ["O", 0.6228, 0.1912, 0.4914], ["O", 0.8618, 0.1724, 0.4576], ["Al", 0.5592, 0.4052, 0.6411], ["Al", 0.8062, 0.1655, 0.6045], ["Al", 0.2866, 0.3234, 0.4158], ["Al", 0.4824, 0.6377, 0.4142], ["O", 0.3731, 0.0759, 0.6261], ["O", 0.4239, 0.8924, 0.6756], ["O", 0.8902, 0.6474, 0.8107], ["O", 0.095, 0.7447, 0.3043], ["O", 0.3983, 0.0685, 0.7262], ["O", 0.9118, 0.6867, 0.7109], ["Al", 0.2677, 0.1652, 0.323], ["O", 0.448, 0.6966, 0.7232], ["Al", 0.8337, 0.052, 0.5068], ["Al", 0.3545, 0.1625, 0.5725], ["Al", 0.2274, 0.9004, 0.3234], ["O", 0.7436, 0.086, 0.5492], ["Al", 0.8004, 0.3396, 0.3409], ["Al", 0.5193, 0.5905, 0.7131], ["O", 0.205, 0.1692, 0.5606], ["Al", 0.0623, 0.6108, 0.4501], ["Al", 0.8388, 0.4243, 0.6169], ["Al", 0.7299, 0.4757, 0.8457], ["Al", 0.3084, 0.7046, 0.7601], ["Al", 0.4755, 0.0296, 0.4979], ["Al", 0.0922, 0.9733, 0.7085], ["O", 0.1271, 0.641, 0.3885], ["H", 0.4337, 0.5276, 0.2248], ["H", 0.1272, 0.3999, 0.2942], ["H", 0.8959, 0.593, 0.1948], ["H", 0.4037, 0.8501, 0.2289], ["H", 0.1814, 0.8658, 0.8683], ["H", 0.9147, 0.4723, 0.8813], ["H", 0.3273, 0.1629, 0.9248], ["H", 0.2156, 0.297, 0.847]]}, "structure_after_r2scan": {"lattice_angstrom": [[11.424, 0.0, 0.0], [-5.712, 9.894, 0.0], [0.0, 0.0, 26.807]], "sites_fractional": [["W", 0.2382, 0.7329, 0.0602], ["Se", 0.9047, 0.3986, 0.998], ["Se", 0.9038, 0.3983, 0.1228], ["W", 0.4054, 0.0659, 0.06], ["Se", 0.0709, 0.7318, 0.9979], ["Se", 0.0715, 0.7318, 0.1226], ["W", 0.2372, 0.2329, 0.0604], ["Se", 0.9042, 0.899, 0.998], ["Se", 0.9032, 0.8981, 0.1227], ["W", 0.4048, 0.5657, 0.0601], ["Se", 0.0709, 0.2321, 0.9978], ["Se", 0.0708, 0.2323, 0.123], ["W", 0.5704, 0.8986, 0.0601], ["Se", 0.2372, 0.5652, 0.9981], ["Se", 0.2376, 0.5654, 0.1221], ["W", 0.5706, 0.3984, 0.0596], ["Se", 0.2362, 0.0639, 0.9996], ["Se", 0.2377, 0.0652, 0.1224], ["W", 0.7372, 0.7323, 0.0599], ["Se", 0.4037, 0.3988, 0.9977], ["Se", 0.405, 0.399, 0.1223], ["W", 0.9047, 0.0657, 0.0604], ["Se", 0.5706, 0.7321, 0.9976], ["Se", 0.571, 0.7324, 0.1225], ["W", 0.7375, 0.2326, 0.06], ["Se", 0.4043, 0.8988, 0.9975], ["Se", 0.4048, 0.9002, 0.1222], ["W", 0.9043, 0.5649, 0.0601], ["Se", 0.571, 0.2322, 0.9973], ["Se", 0.571, 0.2325, 0.1224], ["W", 0.0693, 0.8971, 0.0606], ["Se", 0.738, 0.5656, 0.9975], ["Se", 0.7362, 0.5651, 0.1218], ["W", 0.0703, 0.398, 0.0604], ["Se", 0.7379, 0.0656, 0.998], ["Se", 0.7372, 0.0655, 0.1224], ["O", 0.9372, 0.3241, 0.6097], ["Al", 0.979, 0.9286, 0.3583], ["Al", 0.197, 0.8334, 0.5384], ["O", 0.2855, 0.1719, 0.3918], ["O", 0.8753, 0.9933, 0.3792], ["Al", 0.3549, 0.4618, 0.3114], ["O", 0.3407, 0.8547, 0.3558], ["O", 0.8298, 0.3876, 0.5467], ["O", 0.1461, 0.7254, 0.4905], ["O", 0.4019, 0.6792, 0.6241], ["O", 0.4735, 0.8738, 0.4906], ["O", 0.956, 0.5975, 0.6232], ["Al", 0.0012, 0.5889, 0.6904], ["Al", 0.7147, 0.917, 0.4044], ["Al", 0.5009, 0.9904, 0.7292], ["Al", 0.9758, 0.6548, 0.361], ["O", 0.6153, 0.0047, 0.406], ["O", 0.2732, 0.323, 0.8199], ["Al", 0.2976, 0.9816, 0.7868], ["Al", 0.0423, 0.3469, 0.6678], ["O", 0.632, 0.1641, 0.7468], ["O", 0.3975, 0.4677, 0.5613], ["Al", 0.0653, 0.005, 0.5315], ["O", 0.1135, 0.8636, 0.6634], ["O", 0.5314, 0.3043, 0.6988], ["Al", 0.2834, 0.6076, 0.2497], ["O", 0.2825, 0.0336, 0.2953], ["Al", 0.2465, 0.4136, 0.7699], ["Al", 0.4727, 0.4331, 0.5059], ["O", 0.883, 0.1954, 0.7], ["O", 0.8766, 0.2359, 0.3427], ["O", 0.5432, 0.5467, 0.6499], ["O", 0.3719, 0.4653, 0.3829], ["O", 0.12, 0.916, 0.7654], ["O", 0.0766, 0.0886, 0.3267], ["O", 0.7444, 0.3226, 0.4076], ["O", 0.3816, 0.8756, 0.7761], ["Al", 0.5121, 0.8058, 0.6729], ["O", 0.249, 0.5538, 0.7929], ["O", 0.872, 0.7492, 0.3473], ["Al", 0.6916, 0.653, 0.3473], ["Al", 0.2053, 0.3349, 0.5624], ["O", 0.3321, 0.0053, 0.5371], ["O", 0.1134, 0.6726, 0.7462], ["O", 0.8492, 0.78, 0.6226], ["Al", 0.0179, 0.2922, 0.4597], ["Al", 0.496, 0.613, 0.5974], ["Al", 0.6536, 0.3396, 0.5321], ["O", 0.37, 0.9951, 0.4399], ["Al", 0.7311, 0.467, 0.4278], ["O", 0.8964, 0.9659, 0.5422], ["Al", 0.7864, 0.7545, 0.686], ["O", 0.695, 0.2062, 0.6381], ["Al", 0.2713, 0.6762, 0.362], ["O", 0.6693, 0.6446, 0.736], ["Al", 0.7572, 0.2422, 0.7001], ["Al", 0.2452, 0.2999, 0.6802], ["O", 0.0168, 0.4414, 0.4745], ["O", 0.9014, 0.5014, 0.3251], ["O", 0.3874, 0.7554, 0.2194], ["O", 0.132, 0.3293, 0.721], ["O", 0.6396, 0.302, 0.313], ["O", 0.2787, 0.1843, 0.8929], ["O", 0.1154, 0.0059, 0.4714], ["Al", 0.4329, 0.889, 0.4154], ["O", 0.2016, 0.1309, 0.6988], ["O", 0.0981, 0.2655, 0.4097], ["Al", 0.773, 0.5796, 0.7563], ["O", 0.713, 0.8905, 0.4696], ["O", 0.5102, 0.6144, 0.4767], ["Al", 0.3672, 0.159, 0.68], ["O", 0.3688, 0.2829, 0.6353], ["O", 0.0458, 0.2687, 0.5241], ["Al", 0.9913, 0.764, 0.6141], ["O", 0.3825, 0.3163, 0.3089], ["O", 0.1634, 0.3256, 0.6291], ["O", 0.3169, 0.3404, 0.4771], ["O", 0.6444, 0.4518, 0.4851], ["O", 0.4763, 0.2846, 0.5419], ["O", 0.6187, 0.7572, 0.562], ["Al", 0.2273, 0.0182, 0.4268], ["O", 0.3244, 0.6097, 0.3153], ["O", 0.6273, 0.7427, 0.3825], ["O", 0.8804, 0.5846, 0.2308], ["Al", 0.5618, 0.3956, 0.3201], ["O", 0.0678, 0.8632, 0.5612], ["O", 0.5568, 0.4171, 0.8607], ["O", 0.4145, 0.1664, 0.8067], ["Al", 0.5477, 0.2542, 0.7603], ["O", 0.1687, 0.5024, 0.5631], ["O", 0.6473, 0.4971, 0.3793], ["O", 0.2293, 0.7718, 0.5963], ["Al", 0.7766, 0.874, 0.5948], ["Al", 0.7039, 0.1712, 0.4378], ["O", 0.1535, 0.3426, 0.3143], ["O", 0.1108, 0.5322, 0.2495], ["Al", 0.3979, 0.2812, 0.8499], ["O", 0.8276, 0.03, 0.6277], ["Al", 0.9978, 0.3996, 0.5433], ["O", 0.8563, 0.4189, 0.6906], ["Al", 0.998, 0.5803, 0.2689], ["Al", 0.2813, 0.8959, 0.6441], ["O", 0.1843, 0.8435, 0.8361], ["O", 0.9024, 0.5981, 0.425], ["Al", 0.2262, 0.6159, 0.6122], ["O", 0.8032, 0.4142, 0.884], ["Al", 0.5618, 0.7803, 0.5019], ["Al", 0.009, 0.2002, 0.3487], ["O", 0.6733, 0.4168, 0.602], ["O", 0.6634, 0.7977, 0.659], ["O", 0.5695, 0.5545, 0.3024], ["Al", 0.8069, 0.0146, 0.6929], ["Al", 0.0489, 0.7472, 0.7907], ["O", 0.9029, 0.9285, 0.7092], ["O", 0.3867, 0.7118, 0.4125], ["O", 0.3399, 0.4862, 0.2425], ["O", 0.6832, 0.4145, 0.7801], ["O", 0.1193, 0.9015, 0.3788], ["O", 0.1245, 0.5383, 0.6669], ["O", 0.3747, 0.419, 0.7276], ["O", 0.6343, 0.9591, 0.71], ["O", 0.6109, 0.1816, 0.4908], ["O", 0.8471, 0.16, 0.4583], ["Al", 0.5448, 0.3945, 0.6417], ["Al", 0.7891, 0.1514, 0.6032], ["Al", 0.2721, 0.3097, 0.4161], ["Al", 0.4722, 0.6197, 0.4135], ["O", 0.3569, 0.0642, 0.6268], ["O", 0.4039, 0.8776, 0.6761], ["O", 0.8761, 0.6387, 0.8108], ["O", 0.0907, 0.7332, 0.3062], ["O", 0.3789, 0.054, 0.7259], ["O", 0.8896, 0.6694, 0.7088], ["Al", 0.2567, 0.1518, 0.3233], ["O", 0.4332, 0.6868, 0.7227], ["Al", 0.8152, 0.037, 0.5063], ["Al", 0.3407, 0.1532, 0.5737], ["Al", 0.2216, 0.8879, 0.3268], ["O", 0.7205, 0.0646, 0.5491], ["Al", 0.7902, 0.3278, 0.3397], ["Al", 0.5035, 0.5805, 0.7126], ["O", 0.1904, 0.1577, 0.5611], ["Al", 0.0495, 0.5986, 0.4504], ["Al", 0.8245, 0.4118, 0.6169], ["Al", 0.7212, 0.4658, 0.8453], ["Al", 0.2924, 0.6956, 0.7582], ["Al", 0.4622, 0.0236, 0.4983], ["Al", 0.0759, 0.962, 0.709], ["O", 0.1147, 0.625, 0.3893], ["H", 0.4179, 0.5049, 0.223], ["H", 0.117, 0.3861, 0.293], ["H", 0.8967, 0.6074, 0.1962], ["H", 0.4118, 0.8451, 0.2299], ["H", 0.2188, 0.8137, 0.863], ["H", 0.8979, 0.4449, 0.8837], ["H", 0.2821, 0.1279, 0.9186], ["H", 0.2066, 0.2916, 0.8464]]}, "definitions": "The barrier for holes is the channel's valence edge less the insulator's, and that for electrons is the insulator's conduction edge less the channel's. By our own rule, the glass's valence edge passes over one filled level for every 20 anions, which in oxides usually puts it 0.2 to 0.7 eV under the highest, and with nitrogen can put it further. Its conduction edge passes over up to as many empty levels that are spread over fewer than ten atoms.", "run_times": ["r²SCAN and HSE06 on the channel in our DFT code, 2 runs (3 to 12 atoms): 24 to 45 s each on 16 vCPUs (AMD EPYC, Intel Xeon).", "melt, quench and vibrations of the glass with PET-MAD, 6 runs (125 atoms): 1,840 to 2,189 s each on 4 vCPUs (Intel Xeon).", "r²SCAN relaxation of the glass in our DFT code, 6 runs (125 atoms): 111 to 282 s each on 16 vCPUs (AMD EPYC, Intel Xeon).", "levels of the glass in our DFT code, once with HSE06 and twice with dielectric-dependent PBE0, 6 runs (125 atoms): 141 to 354 s each on 16 vCPUs (AMD EPYC, Intel Xeon).", "melt and quench of the film with PET-MAD, 16 runs (157 atoms): 1,715 to 5,771 s each on 4 vCPUs (AMD EPYC).", "relaxation of the sheet on the film with PET-MAD and D3, 16 runs (193 atoms): 597 to 921 s each on 4 vCPUs (AMD EPYC).", "r²SCAN+rVV10 relaxation of the stack in our DFT code, 16 runs (193 atoms): 70 to 779 s each on 16 vCPUs (AMD EPYC, Intel Xeon)."]}